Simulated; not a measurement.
{"reaction": "[Ce(H₂O)₈]³⁺ + SO₄²⁻ ⇌ [Ce(SO₄)(H₂O)₇]⁺ + H₂O", "what": "Binding of SO₄²⁻, to give Ce(III) with 1 × sulfate, at a net charge of +1", "ligand": {"name": "sulfate", "as_a_neutral_molecule": "H₂SO₄", "SMILES_without_its_movable_protons,_and_with_its_donors_numbered": "[O-:1]S([O-:2])(=[O:3])=[O:4]"}, "about": "An equilibrium in water at 25 °C and infinite dilution, of the sort that decides what wet etches, cleans and polishes dissolve and keep in solution. A complex here has one central atom, and is given in its lowest form found, with whatever number of bound waters that has. Ions and ligands are crossed to fill series, so many of these species would really precipitate, polymerise or react further, or form too slowly to be seen, and none of that is considered.", "series": ["Binding of SO₄²⁻, to give M(III) with 1 × sulfate, at a net charge of +1", "Binding of L, with a charge of −2, to give Ce(III) with 1 × L, at a net charge of +1", "Binding of SO₄²⁻, to give Ce(III) with n × sulfate, at a net charge of +3 − 2n"], "method": {"solvent": "There are two models of the water, both inside a continuum. The fuller one gives each solute 12 explicit outer waters, beyond any that are bound to its centre. The other has no outer waters. The continuum has no hydrogen bonds, and hydrates small or highly charged ions too weakly, so without outer waters a reaction that neutralises charge is often too favourable by many powers of ten.", "structures": "The learned potential OrbMol-v2, with a cheap continuum and corrections from DFT, searched the number of bound waters, the donors, the protons' places, the shape and the conformation. The lowest forms were then relaxed in B3LYP-D4 by PySCF, in C-PCM water with SMD's radii, with def2-SVP on H to F, def2-TZVP on heavier atoms (less the main groups' f functions), and diffuse functions on N, chalcogens and halogens. They were ranked by their free energy in ωB97M-V, the main method, less 8 kJ/mol for each bound water, which is our estimate of its gain from outer waters. The lowest was given outer waters, as were any close second and any likely form with one or two more bound waters, which may last only among outer ones. The lowest of those was then taken, by that method and the potential's vibrations, or by DFT's own where those were in doubt. It's used in every method. The model with no outer waters uses the form from which that cluster was begun, which needn't be its own lowest. Except under its clusters, a species is described below as it is with no outer waters.", "outer_waters": "The learned potential searched about 250 arrangements of the outer waters on that form, and B3LYP-D4 relaxed the whole of the likeliest cluster in which the solute keeps its protons and ligands. Its vibrations are from one-sided differences of DFT's forces, less the potential's estimate of their anharmonic error. A solute X has the chemical potential of X(H₂O)₁₂, less that of (H₂O)₁₂ at a twelfth of the liquid's concentration. One minimum so stands for the liquid's many arrangements. Bound waters may come off as it relaxes, which leaves more than 12 outer ones, and those further ones are subtracted at water's own chemical potential. The solute's conformation isn't searched again among the waters, so it may keep an inner hydrogen bond that they would really open. A free ligand, or an ion with only water's ligands, usually has the mean of two or three independent searches. Any CCSD(T) value with outer waters is ωB97M-V's, plus what CCSD(T) changes in the reaction without them, in which each proton is for this counted as H₃O⁺ less H₂O. There is none if a species has another form among the waters.", "free_energies": "All methods share the terms for nuclear motion: a rigid rotor with B3LYP-D4's unscaled harmonic vibrations, from differences of its forces, with Grimme's free-rotor entropy for modes under about 100 cm⁻¹. Small imaginary wavenumbers, which waters' nearly free turns often give, count as real. The terms include the spin's multiplicity and the symmetry number, which for a complex and its clusters is that of its donors on the nearest ideal polyhedron, halved if it's chiral and its ligand isn't. A linear complex has the whole molecule's, if that is larger. Other forms, conformers and orbital degeneracy aren't counted. Solutes are at 1 mol/L, and water is the pure liquid.", "stand_ins": "So it searched again, with a closed-shell element standing in for the centre, for the forms and outer waters of [Ce(H₂O)₈]³⁺, and for the forms and outer waters of [Ce(SO₄)(H₂O)₇]⁺. DFT relaxed both results with the real element, and the second was taken if it was clearly lower or a new form.", "energies": "Final energies are single points by PySCF, in the def2-TZVPD basis with density fitting, in SMD's continuum of water at 25 °C, with SMD18's radii for Br and I and at least 2 Å for each metal. Elements past Kr have def2's scalar-relativistic core potentials, and there is no other relativity, no spin–orbit coupling and no counterpoise correction. The second continuum is C-PCM, with 1.2 times the van der Waals radii (1.32 Å for H, and at least 2.4 Å for metals) and no surface tensions. The values in a vacuum are on the same structures. There most ions with two or more negative charges don't bind their last electrons, which only the basis holds in. Ce has def2-TZVP, with no diffuse functions. Open shells are unrestricted. Several fillings of the centre's open shell were tried where its levels lie close. ", "water": "With outer waters, a water molecule's chemical potential is the step from (H₂O)₁₂ to (H₂O)₁₃, by the means of about 16 searches of each. Without them, it's that of one molecule in the continuum, at 55.34 mol/L.", "properties": "Charges, spins and Wiberg's bond orders are of ωB97M-V's orbitals in SMD, in intrinsic atomic orbitals that are built on the free atoms' Hartree–Fock orbitals. The frontier levels are that calculation's too, where the lowest empty one is often a diffuse state, and the dipole is about the centre of mass.", "tests": "Of 464 species that were searched again with twice the starts, 13 came out over 14 kJ/mol lower with outer waters, which is 2.5 powers of ten in a constant, and 13 as much higher. The largest fall was 25 kJ/mol. Of 925 searches of outer waters on ions that had several, 1 ended over 25 kJ/mol above their middle one, or the lower of two. Such a stray is left out, but wouldn't be noticed in a complex with a ligand, which nearly always has only one. In 189 reactions with no outer waters, ωB97M-V/def2-QZVPPD was 2.9 kJ/mol from the main method on average (4.2% of their free energies' mean size). In 189 reactions with no outer waters, ωB97M-V by Psi4 was 0.9 kJ/mol from the main method on average (1.3% of their free energies' mean size).", "runs": "The runs below include those on rival forms, whose warnings needn't apply to the forms that are used."}, "results": [{"model": "with 12 outer waters", "equation": "[Ce(H₂O)₈]³⁺ + SO₄²⁻ ⇌ [Ce(SO₄)(H₂O)₇]⁺ + H₂O", "known_error": "Against 553 binding constants that were measured, or follow from measured constants, ωB97M-V's values with 12 outer waters were 2.5 powers of ten off on average (50% of their mean size), with a mean error of +1.8. The other methods' average misses were: PBE0-D3(BJ) 3.3, r²SCAN-D4 2.9, CCSD(T) 2.5 (on 131). Between like-charged cases that differ only in the ion or the ligand, the 2741 changes were off by 67% of their measured mean size, and 92% of the 1754 of a power of ten or more had the right sign. Within one oxidation state, the 2708 changes were off by 67% of their measured mean size, and 92% of the 1736 of a power of ten or more had the right sign. The check of ωB97M-V, whose marks were 2 powers of ten, 50% and 85%, was missed. For the 270 with a ligand that we class, like this one, as binding by one donor, the mean error was +0.3, with a standard deviation of 1.9. For the 22 with this case's charges, the mean error was +1.6, with a standard deviation of 1.7. For the 12 with this ion, the mean error was +1.8, with a standard deviation of 2.0. For the 24 with this ligand, the mean error was +0.9, with a standard deviation of 1.7.", "scatter": "Independent searches of one solute's outer waters scatter by about 6 kJ/mol, which here is a standard deviation of about 1.4 in the value.", "log₁₀ K of binding": {"ωB97M-V": 5.1, "PBE0-D3(BJ)": 6.3, "r²SCAN-D4": 6.0}, "agreement": "The 3 methods agree in sign, and span 1.2, or 24% of ωB97M-V's value. They share the structures and the model of the water, whose errors aren't in that spread."}, {"model": "with no outer waters", "equation": "[Ce(H₂O)₈]³⁺ + SO₄²⁻ ⇌ [Ce(SO₄)(H₂O)₇]⁺ + H₂O", "known_error": "Against 553 binding constants that were measured, or follow from measured constants, ωB97M-V's values with no outer waters were 9.3 powers of ten off on average (185% of their mean size), with a mean error of +9.3. The other methods' average misses were: PBE0-D3(BJ) 10.0, r²SCAN-D4 10.1, LC-ωPBE-D3(BJ) 10.4, CCSD(T) 9.1 (on 188). Between like-charged cases that differ only in the ion or the ligand, the 2741 changes were off by 121% of their measured mean size, and 93% of the 1754 of a power of ten or more had the right sign. Within one oxidation state, the 2708 changes were off by 120% of their measured mean size, and 93% of the 1736 of a power of ten or more had the right sign. The check of ωB97M-V, whose marks were 2 powers of ten, 50% and 85%, was missed. For the 270 with a ligand that we class, like this one, as binding by one donor, the mean error was +6.9, with a standard deviation of 5.1. For the 22 with this case's charges, the mean error was +14.4, with a standard deviation of 6.3. For the 12 with this ion, the mean error was +8.8, with a standard deviation of 4.4. For the 24 with this ligand, the mean error was +8.6, with a standard deviation of 3.5.", "log₁₀ K of binding": {"ωB97M-V": 10.6, "PBE0-D3(BJ)": 11.7, "r²SCAN-D4": 12.1, "LC-ωPBE-D3(BJ)": 10.7}, "agreement": "The 4 methods agree in sign, and span 1.5, or 14% of ωB97M-V's value. They share the structures and the model of the water, whose errors aren't in that spread.", "in_another_continuum": {"ωB97M-V in C-PCM": 19.7}}], "free_energy's_parts_kJ_per_mol": {"ωB97M-V energy in a vacuum": -2180.3, "ωB97M-V SMD solvation": 2090.3, "B3LYP-D4 nuclear motion, with spin and symmetry": 29.2, "total with no outer waters": -60.7, "ωB97M-V change to the model with outer waters": 31.7, "total with 12 outer waters": -29.0}, "species": [{"species": "[Ce(H₂O)₈]³⁺", "spin": "doublet", "spins_tried": ["doublet"], "ωB97M-V_⟨S²⟩": 0.75, "coordination_number": 8, "shape": "square antiprismatic", "bonds_to_the_centre": [{"donor": "H₂O", "B3LYP-D4_lengths_Å": [2.553, 2.557, 2.558, 2.562, 2.57, 2.571, 2.587, 2.587], "ωB97M-V_bond_orders": [0.32, 0.32, 0.32, 0.32, 0.31, 0.31, 0.3, 0.3]}], "ωB97M-V_charges_e": {"Ce": 1.59, "H₂O, on average": 0.18}, "ωB97M-V_spin_on_the_centre": 1.0, "most_positive_proton": {"on": "O", "ωB97M-V_charge_e": 0.432, "B3LYP-D4_bond_length_Å": 0.971}, "ωB97M-V_levels_eV": {"highest filled": -9.406, "lowest empty": 0.148}, "ωB97M-V_dipole_D": 0.64, "ωB97M-V_SMD_solvation_energy_kJ_per_mol": -1853.2, "B3LYP-D4_zero_point_energy_kJ_per_mol": 493.0, "symmetry_number": 8, "searched": {"relaxations by the learned potential": 528, "constitutions ranked by DFT": 22, "forms that DFT began to relax": 13}, "other_forms": [{"form": "[Ce(H₂O)₉]³⁺", "spin": "doublet", "shape": "tricapped trigonal prismatic", "donors": {"H₂O": 9}, "free_energy_above_it_with_no_outer_waters_kJ_per_mol": {"ωB97M-V": -2.5, "PBE0-D3(BJ)": 3.0, "r²SCAN-D4": -5.6, "LC-ωPBE-D3(BJ)": 4.5}}, {"form": "[Ce(H₂O)₇]³⁺", "spin": "doublet", "shape": "capped octahedral", "donors": {"H₂O": 7}, "free_energy_above_it_with_no_outer_waters_kJ_per_mol": {"ωB97M-V": 10.2, "PBE0-D3(BJ)": 6.1, "r²SCAN-D4": 14.4, "LC-ωPBE-D3(BJ)": 4.2}}], "forms_compared_with_outer_waters": {"about": "Each is from its own search, and as DFT left it. ", "forms": [{"form": "[Ce(H₂O)₈]³⁺", "spin": "doublet", "shape": "square antiprismatic", "donors": {"H₂O": 8}}, {"form": "[Ce(H₂O)₉]³⁺", "spin": "doublet", "shape": "capped square antiprismatic", "donors": {"H₂O": 9}}]}, "its_clusters_with_outer_waters": [{"hydrogen_bonds_given_to_the_outer_waters": 15, "hydrogen_bonds_taken_from_them": 6, "ωB97M-V_charge_on_them_e": 0.63, "B3LYP-D4_bonds_to_the_centre_Å": {"H₂O": [2.527, 2.54, 2.597, 2.598, 2.6, 2.601, 2.615, 2.618]}, "ωB97M-V_chemical_potential_less_that_with_no_outer_waters_kJ_per_mol": -4.1}, {"hydrogen_bonds_given_to_the_outer_waters": 15, "hydrogen_bonds_taken_from_them": 2, "ωB97M-V_charge_on_them_e": 0.85, "B3LYP-D4_bonds_to_the_centre_Å": {"H₂O": [2.527, 2.531, 2.538, 2.554, 2.568, 2.568, 2.625, 2.665]}, "ωB97M-V_chemical_potential_less_that_with_no_outer_waters_kJ_per_mol": -20.2}]}, {"species": "SO₄²⁻", "spin": "singlet", "ωB97M-V_most_negative_donor's_charge_e": -1.14, "ωB97M-V_levels_eV": {"highest filled": -9.054, "lowest empty": 1.174}, "ωB97M-V_dipole_D": 0.01, "ωB97M-V_SMD_solvation_energy_kJ_per_mol": -984.4, "B3LYP-D4_zero_point_energy_kJ_per_mol": 39.5, "symmetry_number": 12, "searched": {"relaxations by the learned potential": 176, "constitutions ranked by DFT": 1, "forms that DFT began to relax": 1}, "its_clusters_with_outer_waters": [{"hydrogen_bonds_given_to_the_outer_waters": 0, "hydrogen_bonds_taken_from_them": 10, "ωB97M-V_charge_on_them_e": -0.57, "ωB97M-V_chemical_potential_less_that_with_no_outer_waters_kJ_per_mol": -30.4}, {"hydrogen_bonds_given_to_the_outer_waters": 0, "hydrogen_bonds_taken_from_them": 9, "ωB97M-V_charge_on_them_e": -0.55, "ωB97M-V_chemical_potential_less_that_with_no_outer_waters_kJ_per_mol": -24.2}, {"hydrogen_bonds_given_to_the_outer_waters": 0, "hydrogen_bonds_taken_from_them": 10, "ωB97M-V_charge_on_them_e": -0.57, "ωB97M-V_chemical_potential_less_that_with_no_outer_waters_kJ_per_mol": -30.1}]}, {"species": "[Ce(SO₄)(H₂O)₇]⁺", "spin": "doublet", "spins_tried": ["doublet"], "ωB97M-V_⟨S²⟩": 0.75, "coordination_number": 8, "shape": "dodecahedral", "bonds_to_the_centre": [{"donor": "sulfuryl O of SO₄", "B3LYP-D4_lengths_Å": [2.397], "ωB97M-V_bond_orders": [0.51]}, {"donor": "H₂O", "B3LYP-D4_lengths_Å": [2.569, 2.57, 2.575, 2.578, 2.584, 2.594, 2.635], "ωB97M-V_bond_orders": [0.31, 0.32, 0.31, 0.3, 0.31, 0.29, 0.27]}], "ωB97M-V_charges_e": {"Ce": 1.5, "SO₄": -1.52, "H₂O, on average": 0.15}, "ωB97M-V_spin_on_the_centre": 1.01, "most_positive_proton": {"on": "O", "ωB97M-V_charge_e": 0.43, "B3LYP-D4_bond_length_Å": 0.97}, "ωB97M-V_levels_eV": {"highest filled": -9.058, "lowest empty": 0.279}, "ωB97M-V_dipole_D": 36.98, "ωB97M-V_SMD_solvation_energy_kJ_per_mol": -716.4, "B3LYP-D4_zero_point_energy_kJ_per_mol": 482.9, "symmetry_number": 1, "searched": {"relaxations by the learned potential": 1320, "constitutions ranked by DFT": 118, "forms that DFT began to relax": 27}, "other_forms": [{"form": "[Ce(SO₄)(H₂O)₈]⁺", "spin": "doublet", "shape": "tricapped trigonal prismatic", "donors": {"sulfuryl O of SO₄": 1, "H₂O": 8}, "free_energy_above_it_with_no_outer_waters_kJ_per_mol": {"ωB97M-V": 2.8, "PBE0-D3(BJ)": 9.4, "r²SCAN-D4": 1.3, "LC-ωPBE-D3(BJ)": 10.4}}, {"form": "[Ce(SO₄)(H₂O)₇]⁺", "spin": "doublet", "shape": "capped square antiprismatic", "donors": {"sulfuryl O of SO₄": 2, "H₂O": 7}, "free_energy_above_it_with_no_outer_waters_kJ_per_mol": {"ωB97M-V": 0.4, "PBE0-D3(BJ)": 8.7, "r²SCAN-D4": 2.2, "LC-ωPBE-D3(BJ)": 5.3}}], "B3LYP-D4_harmonic_wavenumbers_cm⁻¹": "78i 29 48 55 57 62 72 80 93 97 107 114 116 121 128 131 139 141 144 166 193 211 219 225 228 235 247 251 254 264 272 284 290 293 306 330 372 380 407 416 427 444 486 488 525 579 580 608 842 870 927 987 1052 1136 1562 1563 1568 1568 1577 1585 1594 3248 3271 3752 3757 3758 3759 3761 3809 3812 3832 3836 3839 3840 3840", "B3LYP-D4_atoms_Å": "Ce 0.000 0.000 0.000; O 0.720 -1.968 -1.165; S 0.629 -3.471 -0.972; O 1.329 -3.795 0.300; O 1.254 -4.144 -2.113; O -0.812 -3.822 -0.861; O 2.140 1.019 0.989; O -1.909 -1.687 0.339; O -1.799 0.374 -1.804; O 0.926 -1.600 1.806; O -0.434 2.599 -0.025; O 1.204 0.972 -2.082; O -1.185 0.679 2.187; H -1.802 1.222 -2.275; H -1.629 -2.552 -0.065; H 0.339 -1.781 2.556; H -1.015 0.143 2.978; H 1.659 0.294 -2.607; H 2.260 1.982 0.972; H 0.236 3.128 0.438; H 1.109 -2.480 1.382; H 1.879 1.645 -1.897; H -0.476 2.973 -0.919; H -2.719 0.218 -1.538; H -2.111 -1.879 1.267; H -1.064 1.600 2.467; H 2.387 0.738 1.885", "forms_compared_with_outer_waters": {"about": "Each is from its own search, and as DFT left it. Their free energies are by ωB97M-V and the learned potential's vibrations, and are unsure by about 10 kJ/mol. ", "forms": [{"form": "[Ce(SO₄)(H₂O)₇]⁺", "spin": "doublet", "shape": "dodecahedral", "donors": {"sulfuryl O of SO₄": 1, "H₂O": 7}, "free_energy_kJ_per_mol": 0}, {"form": "[Ce(SO₄)(H₂O)₈]⁺", "spin": "doublet", "shape": "capped square antiprismatic", "donors": {"sulfuryl O of SO₄": 1, "H₂O": 8}, "free_energy_kJ_per_mol": 3}]}, "its_clusters_with_outer_waters": [{"hydrogen_bonds_given_to_the_outer_waters": 12, "hydrogen_bonds_taken_from_them": 8, "ωB97M-V_charge_on_them_e": 0.34, "B3LYP-D4_bonds_to_the_centre_Å": {"sulfuryl O of SO₄": [2.518], "H₂O": [2.539, 2.548, 2.56, 2.583, 2.588, 2.611, 2.624]}, "ωB97M-V_chemical_potential_less_that_with_no_outer_waters_kJ_per_mol": -17.7}], "the_first_cluster's_B3LYP-D4_atoms_Å": "Ce 0.000 0.000 0.000; O 0.497 -2.370 -0.689; S 0.181 -3.740 -0.131; O 0.732 -3.826 1.238; O 0.727 -4.766 -1.017; O -1.320 -3.841 -0.071; O 2.251 1.211 0.404; O -1.913 -1.367 0.959; O -2.094 0.139 -1.505; O 1.081 -1.256 2.018; O -0.366 2.444 -0.671; O 0.891 0.201 -2.460; O -0.842 1.229 2.067; H -1.920 0.693 -2.294; H -1.870 -2.283 0.602; H 0.578 -1.069 2.847; H -0.746 0.727 2.909; H 0.705 -0.640 -2.946; H 2.131 2.173 0.590; H 0.338 3.074 -0.410; H 1.000 -2.230 1.856; H 1.870 0.340 -2.460; H -0.542 2.561 -1.627; H -2.319 -0.770 -1.828; H -2.123 -1.483 1.912; H -0.670 2.183 2.262; H 2.804 0.832 1.133; O 3.516 0.710 -1.992; H 3.190 0.979 -1.100; H 3.876 1.517 -2.388; O -0.968 1.952 -3.318; H -0.171 1.372 -3.261; H -0.988 2.325 -4.211; O 1.567 3.834 0.706; H 0.890 4.023 1.401; H 2.060 4.654 0.557; O -2.549 -2.182 3.535; H -2.502 -3.120 3.211; H -3.463 -2.038 3.823; O 3.583 -0.215 2.287; H 3.693 0.171 3.168; H 2.728 -0.712 2.324; O -2.280 -4.644 2.421; H -1.962 -4.431 1.513; H -3.113 -5.121 2.291; O -3.313 1.577 0.703; H -3.053 1.126 -0.126; H -2.568 1.371 1.306; O -2.819 4.282 0.921; H -2.614 4.671 0.057; H -3.039 3.336 0.732; O -2.449 -2.463 -2.283; H -3.315 -2.815 -2.538; H -2.140 -3.028 -1.539; O 0.189 -2.252 -3.439; H -0.786 -2.283 -3.383; H 0.445 -2.479 -2.518; O -0.494 -0.542 4.116; H -0.240 -0.451 5.046; H -1.254 -1.173 4.080; O -0.558 3.924 2.379; H -1.387 4.156 1.880; H -0.639 4.337 3.252"}], "run_times": ["a search by a learned potential (OrbMol-v2, with a cheap continuum), with single points by B3LYP-D4 in C-PCM water in PySCF, 3 runs (3 to 31 atoms): 18 to 640 s each on 8 vCPUs (AMD EPYC).", "relaxation of the likeliest forms by B3LYP-D4 in C-PCM water, in PySCF, 8 runs (21 to 31 atoms): 233 to 5,219 s each on 16 vCPUs (AMD EPYC, Intel Xeon).", "a search by a learned potential (OrbMol-v2, with a cheap continuum), with single points and forces by B3LYP-D4 in C-PCM water in PySCF (31 atoms): 680 s on 8 vCPUs (AMD EPYC).", "a search by a learned potential (OrbMol-v2, with a cheap continuum and a closed-shell stand-in for the centre), with single points by B3LYP-D4 in C-PCM water in PySCF (28 atoms): 506 s on 8 vCPUs (AMD EPYC).", "a search by a learned potential (OrbMol-v2, with a cheap continuum and a closed-shell stand-in for the centre), with single points and forces by B3LYP-D4 in C-PCM water in PySCF (28 atoms): 740 s on 8 vCPUs (AMD EPYC).", "relaxation of the likeliest forms by B3LYP-D4 in C-PCM water, in PySCF (19 atoms): 372 s on 8 vCPUs (AMD EPYC).", "relaxation of the likeliest forms by B3LYP-D4 in C-PCM water, in PySCF, 2 runs (3 to 5 atoms): 17 to 28 s each on 4 vCPUs (AMD EPYC).", "vibrations by B3LYP-D4 in C-PCM water, in PySCF, 2 runs (3 to 5 atoms): 5 to 33 s each on 4 vCPUs (AMD EPYC).", "def2-TZVPD single points in PySCF, in four functionals in SMD water, and in ωB97M-V also in C-PCM and a vacuum, 7 runs (3 to 25 atoms): 11 to 1,613 s each on 4 vCPUs (AMD EPYC, Intel Xeon).", "def2-TZVPD single points in PySCF, in four functionals in SMD water, and in ωB97M-V also in C-PCM and a vacuum, 10 runs (24 to 30 atoms): 748 to 1,770 s each on 8 vCPUs (AMD EPYC, Intel Xeon).", "vibrations by B3LYP-D4 in C-PCM water, in PySCF, 6 runs (27 to 30 atoms): 857 to 1,226 s each on 32 vCPUs (AMD EPYC, Intel Xeon).", "vibrations by B3LYP-D4 in C-PCM water, in PySCF, 2 runs (22 to 25 atoms): 736 to 1,107 s each on 16 vCPUs (AMD EPYC).", "a search of outer waters by a learned potential (OrbMol-v2, with a cheap continuum), 9 runs (41 to 66 atoms): 677 to 1,946 s each on 32 vCPUs (AMD EPYC, Intel Xeon).", "relaxation with outer waters by B3LYP-D4 in C-PCM water, in PySCF, 12 runs (61 to 66 atoms): 1,302 to 4,895 s each on 32 vCPUs (AMD EPYC, Intel Xeon).", "a search of outer waters by a learned potential (OrbMol-v2, with a cheap continuum), with a closed-shell stand-in for the centre, 6 runs (61 to 66 atoms): 1,698 to 2,475 s each on 32 vCPUs (AMD EPYC).", "def2-TZVPD single points in PySCF, in three functionals in SMD water, 5 runs (61 to 64 atoms): 1,321 to 1,954 s each on 32 vCPUs (AMD EPYC, Intel Xeon).", "vibrations with outer waters by B3LYP-D4 in C-PCM water, in PySCF, 20 runs (41 to 63 atoms): 1,433 to 4,206 s each on 32 vCPUs (AMD EPYC, Intel Xeon).", "relaxation with outer waters by B3LYP-D4 in C-PCM water, in PySCF, 3 runs (41 atoms): 546 to 850 s each on 16 vCPUs (AMD EPYC, Intel Xeon).", "def2-TZVPD single points in PySCF, in three functionals in SMD water, 3 runs (41 atoms): 486 to 652 s each on 16 vCPUs (AMD EPYC).", "a search by a learned potential (OrbMol-v2, with a cheap continuum), with single points by B3LYP-D4 in C-PCM water in PySCF (27 atoms): 702 s on 16 vCPUs (AMD EPYC).", "a search by a learned potential (OrbMol-v2, with a cheap continuum), with single points and forces by B3LYP-D4 in C-PCM water in PySCF, 2 runs (30 to 33 atoms): 1,206 to 1,802 s each on 16 vCPUs (AMD EPYC).", "a search by a learned potential (OrbMol-v2, with a cheap continuum and a closed-shell stand-in for the centre), with single points by B3LYP-D4 in C-PCM water in PySCF (30 atoms): 1,291 s on 16 vCPUs (AMD EPYC).", "a search by a learned potential (OrbMol-v2, with a cheap continuum and a closed-shell stand-in for the centre), with single points and forces by B3LYP-D4 in C-PCM water in PySCF, 2 runs (30 atoms): 2,246 to 2,379 s each on 16 vCPUs (AMD EPYC).", "def2-TZVPD single points in PySCF, in three functionals in SMD water (66 atoms): 2,439 s on 60 vCPUs (Intel Xeon)."]}